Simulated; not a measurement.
{"formula": "CrGeS3", "space_group": "R-3", "property": "orbital make-up of the electronic states", "method": {"name": "r²SCAN+rVV10, with Löwdin's projections of the states", "program": "our DFT code", "known_error": "In our tests on 61 crystals, our DFT code and VASP agreed within 0.05 eV on a centre and 1 point on a share nine times in ten, but another choice of orbitals often changes a share by 10 to 60% of itself, and typically moves a centre by 0.1 eV, or by 0.3 for an early metal's d and 0.7 for a metal's p."}, "notes": ["Our DFT code projects the states on free atoms' orbitals, made orthogonal by Löwdin's method, and our own script averages over energy, so counts and shares are approximate.", "A shell's centre is the mean energy of the middle 80% of its filled states, over all its element's atoms, and its marks are the means around their 10% and 90% points. Its count includes its share of the bonds, so a formally empty shell has one too.", "Energies are from the valence-band top, and states are counted down to −17 eV. A shell may have gaps between its marks, so its centre is a mean and needn't be a level. Weight in a distant band can pull a mark far out, and the centre too.", "The shares of the highest filled and the lowest empty state are means over any states that are degenerate with them. Those within 0.3 eV can differ, since a flatter band nearby can outweigh that state.", "The rest of the states lies in shells that aren't named, such as most elements' outer s, or in no orbital, as between the atoms. Most metals' empty p shells aren't projected on, so their neighbours' counts and shares take in part of that weight.", "The remaining notes are on the crystal's structure and ground state.", "Without a U, the gap in r²SCAN+rVV10 of a compound with moments on an open d shell can be several times too narrow.", "r²SCAN+rVV10 can choose the wrong magnetic order, or give one to a crystal that really has none."], "structure": {"cell": {"a": 5.987, "c": 18.722}, "sites": [["Cr", "6c", 0, 0, 0.1661], ["Ge", "6c", 0, 0, 0.4384], ["S", "18f", 0.0021, 0.3677, 0.4175]], "relaxed_in": "r²SCAN+rVV10", "starting_structure": "a calculated one from the Alexandria database"}, "values": {"filled_shells": {"Cr 3d": {"electrons_per_atom": 4.7, "centre_eV": -1.95, "lower_mark_eV": -4.8, "upper_mark_eV": -0.6}, "Ge 4s": {"electrons_per_atom": 1.2, "centre_eV": -9.44, "lower_mark_eV": -14.3, "upper_mark_eV": -4.2}, "Ge 4p": {"electrons_per_atom": 2.3, "centre_eV": null, "lower_mark_eV": null, "upper_mark_eV": -0.7}, "S 3p": {"electrons_per_atom": 4.5, "centre_eV": -2.72, "lower_mark_eV": -5.4, "upper_mark_eV": -0.7}}, "shares_within_0.3_eV_of_the_valence_band_top_percent": {"S 3p": 57, "Ge 4p": 20, "Cr 3d": 16, "Ge 4s": 2, "the rest": 5}, "shares_within_0.3_eV_of_the_conduction_band_bottom_percent": {"Cr 3d": 55, "S 3p": 26, "Ge 4p": 6, "Ge 4s": 4, "the rest": 9}, "shares_of_the_highest_filled_state_percent": {"S 3p": 59, "Ge 4p": 19, "Cr 3d": 15, "Ge 4s": 3, "the rest": 4}, "shares_of_the_lowest_empty_state_percent": {"Cr 3d": 55, "S 3p": 25, "Ge 4p": 6, "Ge 4s": 3, "the rest": 11}}, "ground_state": {"method": "r²SCAN+rVV10", "program": "our DFT code", "energy_above_hull_meV_per_atom": 30, "magnetic_order": "antiferromagnetic"}, "notes_on_the_results": {"notes": ["Part of Ge 4p lies far down, among the s bands, which pull its lower mark down to −12.9 eV, and can pull its centre too, which comes out at −5.55 eV, so neither is given as a value."]}, "run_times": {"this_property": ["Our DFT code, r²SCAN+rVV10 single point with density of states (10 atoms, 5×5×5 k-mesh, 11×11×11 k-mesh for the density of states, spin-polarised): 68 s on 16 vCPUs (AMD EPYC)."]}}